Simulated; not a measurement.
{"what": "Modifying a surface, as before an etch: added HF, on α-quartz SiO₂(0001) with 9.7 F per nm²", "coverage": "1 HF molecule in the cell, which is 0.7 per nm², or 1/7 for each (1×1) cell of the unreconstructed face", "series": "The coverage changes, through 1, 2, 4, 6 and 8 in the cell.", "method": "Plane-wave PAW DFT in our DFT code, with a smooth cutoff centred on 570 eV, a Γ-centred 2×2 mesh, a dipole correction, and Gaussian smearing of 0.02 eV, extrapolated to zero. Slabs and gases were relaxed in r²SCAN+rVV10. RPBE, rev-vdW-DF2 and HSE06 are single points on the r²SCAN+rVV10 structures and lattice, and of those only rev-vdW-DF2 has dispersion. The cell keeps the untreated lattice, so a modified layer can be strained. Energies have no zero-point, thermal or spin–orbit terms, and none is a barrier. Each slab's energy had a search for lower electronic states, spin-polarised ones included (a lighter one in HSE06). Each gas is the lowest of a few shapes, in each functional's own lowest spin, which needn't be the measured ground state.", "starting_surface": "F₁₄H₁₄O₇₀Si₃₅, over 143.6 Å². The slab was cut from the bulk crystal, with five planes of Si. Its lowest layers are held at the bulk's places, and their cut bonds are capped with OH. Its top was annealed with the learned potential PET-MAD-S 1.6, and r²SCAN+rVV10 then chose among several forms. Its highest filled level lies at its back.", "search": "Basin hopping with short anneals, on the learned potentials PET-MAD-XS and PET-MAD-S (1.6), which have no spin, tried 3,651 structures, with the added atoms on the surface, in its bonds and beneath it. The surface's own atoms could move, but none was added or lost. A structure didn't count if a molecule had come off (but for a hydride that hydrogen bonds hold), if two like added atoms had bonded, if one lay among the held atoms, or if it stood over 6 Å above the starting top. DFT calculated 13 of them and relaxed 10, with PET-MAD-S choosing the optimiser's steps. The lowest in this cell needn't be the real surface's form, nor one that it can reach.", "known_errors": "This surface's values haven't been checked against measurements. On elemental metals, r²SCAN+rVV10 overbound 14 measured adatoms by a mean 12% of their bonds (0.41 eV), and RPBE erred by 5%. Against nine measured enthalpies of reactions among main-group gases, the bare electronic energies were off by a mean 2% (0.16 eV) in r²SCAN+rVV10, 8% in RPBE, 5% in rev-vdW-DF2 and 2% in HSE06. Against four of tungsten's fluorides, which also lack spin–orbit coupling, r²SCAN+rVV10 overbound by a mean 7% (0.9 eV). Removal energies haven't been checked against measurements, and aren't etch rates. They can jump by several eV between coverages, with how well the hole heals. Of about 1,600 whose remaining atoms another calculation also reached, a fifth were over 10% lower with the rest in its lowest known form. RPBE's removal energies can be far below the others'. In one test each on Si, TiN and HfO₂, relaxing the slabs in RPBE at its own volume raised them by 1, 5 and 19% (up to 0.65 eV), which closed under a fifth of that difference. A second search, twice as hard and from another seed, ended over 0.05 eV a cell above or below the first in 3 of 78 plain overlayers, and in 33 of 76 rebuilt layers. Those 33 differed by a median 3% of the mean reaction energy (0.04 eV), and four by over 10%. On the same structures and one k-point, VASP differed from our DFT code by a mean 0.7% in both 173 reaction energies (0.01 eV) and 100 removal energies (0.03 eV). Lower structures can still have been missed. A rebuilt layer's shift of levels depends on the structure that its search ended in, which all the methods share. In 76 such layers a second search moved it by a mean 22% (0.24 eV) in r²SCAN+rVV10, and by up to 2 eV, with a change of sign. It moved 78 plain overlayers' shifts by a mean 4%, and seven of those by 0.05 to 0.5 eV.", "lowest_structure_in_r²SCAN+rVV10": "Back bonds broken in the cell: 1. Added atoms that lie beneath a neighbour, other than H on N, O or a halogen: 0. Still whole: 0 of the 1 HF.", "reaction_energies_eV (negative is downhill)": [{"reaction": "HF(g) → HF(surface, split or whole)", "mean_from_the_starting_surface": {"r²SCAN+rVV10": -0.51, "RPBE": -0.26, "rev-vdW-DF2": -0.41, "HSE06": -0.35}, "methods_on_its_sign": "they agree"}], "taking_off_an_atom": {"about": "The energy to take one atom of the surface into the gas, alone or with ligands from within 5 Å. PET-MAD-S ranked up to 12 unlike atoms that have enough within that reach, mostly with only their own and the nearest others, and DFT relaxed what the easiest of those left behind. That had no further search, so each value is an upper bound on its reaction's energy in this cell. A lone atom was taken from a modified site. Bonds and moves are net changes, since a like atom can drop into the hole. Only these products were tried.", "from_this_surface": [{"leaves_as": "SiF₄(g)", "its_unpaired_electrons_in_r²SCAN+rVV10": 0, "energy_eV": {"r²SCAN+rVV10": 1.83, "RPBE": 0.76, "rev-vdW-DF2": 1.52, "HSE06": 1.24}, "methods_on_the_sign": "they agree", "bonds_cut": {"Si–O": 2, "Si–F": 2}, "net_bonds_gained_by_the_rest": {"Si–O": 2}, "its_ligands": "It had 2 of its 4 ligands, and took 2 from other atoms.", "atoms_tried": 6, "largest_move_of_the_rest_Å": 3.66}]}, "the_modified_layer": {"about": "All in r²SCAN+rVV10, as means over each group. For the surface's own atoms, two numbers are the values before and after the modification. Bonds are judged by distance. A back bond joins two of the starting surface's atoms, other than H and terminal groups, and counts as broken once it's 25% longer or another atom has gone into it. ICOHP (more negative for a stronger covalent bond, and not a bond energy) and the bond order ICOBI come from our DFT code's own, still provisional projection, and compare only between bonds of the same elements. Bader's charges are left out where their basins are in doubt. Löwdin's depend on the projection, and show only trends.", "added_atoms": [{"atoms": "1 F, bonded to 1 Si", "height_over_those_Å": 0.49, "Bader_charge_e": -0.87, "Löwdin_charge_e": -0.46, "F–Si": {"length_Å": 1.572, "ICOHP_eV": -9.14, "ICOBI": 0.67}}, {"atoms": "1 H, bonded to 1 O", "height_over_those_Å": -0.01, "Bader_charge_e": 0.64, "Löwdin_charge_e": 0.44, "H–O": {"length_Å": 0.961, "ICOHP_eV": -9.36, "ICOBI": 0.77}}], "lowest_and_highest_added_atom_over_the_starting_top_Å": [-2.6, 0.75], "mean_distance_to_the_nearest_like_added_atom_Å": {"F": 12.88, "H": 12.88}, "the_surface's_atoms": [{"atoms": "1 lifted O, bonded to 1 H of the added atoms", "rise_Å": 3.2, "Bader_charge_e": [-1.68, -1.45], "change_of_Löwdin_charge_e": 0.07, "back_bonds_an_atom": {"before": 2.0, "kept": 1.0, "broken": 1.0}, "kept_back_bonds": {"to": "Si", "length_Å": [1.611, 1.6], "ICOHP_eV": [-9.05, -9.6], "ICOBI": [0.761, 0.855]}}, {"atoms": "1 Si, bonded to 1 F of the added atoms", "rise_Å": -0.04, "Bader_charge_e": [3.37, 3.37], "change_of_Löwdin_charge_e": 0.06, "back_bonds_an_atom": {"before": 4.0, "kept": 3.0, "broken": 1.0}, "kept_back_bonds": {"to": "O", "length_Å": [1.614, 1.608], "ICOHP_eV": [-9.11, -9.21], "ICOBI": [0.755, 0.767]}}], "broken_back_bonds_in_the_cell": 1}, "levels_eV": {"about": "The edges are the highest filled and lowest empty levels on the mesh, from the vacuum over the top face. The whole slab's are often states of its untreated back, so the upper half's take only levels with a third or more of their weight above about the starting slab's middle, and can jump by 1 eV or more as a level crosses that share. They are a thin slab's, which may be surface states, and aren't the bulk's ionisation energy or electron affinity.", "edges": {"r²SCAN+rVV10": {"before": {"whole_slab": [-9.33, -2.79], "upper_half": [-9.57, -2.05]}, "after": {"whole_slab": [-9.1, -2.74], "upper_half": [-9.1, -2.02]}}, "HSE06": {"before": {"whole_slab": [-10.29, -2.57], "upper_half": [-10.51, -1.88]}, "after": {"whole_slab": [-10.07, -2.52], "upper_half": [-10.07, -1.85]}}}, "rise_of_the_vacuum_level_over_the_held_atoms'_potential": {"r²SCAN+rVV10": -0.05, "RPBE": -0.04, "rev-vdW-DF2": -0.05, "HSE06": -0.05}}, "other_structures": {"others_that_r²SCAN+rVV10_relaxed_to_within_0.01_to_0.2_eV_a_cell": 2, "some_with_other_sites_or_bonds (which needn't be the next lowest)": [{"r²SCAN+rVV10_energy_above_this_one_eV_a_cell": 0.2, "added_atoms": "1 F bonded to 1 H; 1 H bonded to 1 F. Broken bonds of the surface's own: 0."}]}, "structure": {"about": "Relaxed in r²SCAN+rVV10, in Cartesian Å, and without its 63 deepest atoms.", "cell": [[12.878, 0.0, 0.0], [-6.439, 11.153, 0.0], [0.0, 0.0, 29.0]], "added": ["H 3.38 8.98 12.29", "F -0.51 8.54 8.94"], "others": ["O 2.46 9.27 12.30", "F 4.73 7.65 11.54", "F 0.97 4.47 11.53", "F 9.27 6.08 11.53", "F 5.59 2.88 11.52", "F -4.57 10.83 11.51", "F 10.14 1.33 11.50", "F 0.05 9.27 11.50", "Si 1.50 8.84 11.09", "F 1.50 7.28 10.85", "F 4.88 10.41 10.67", "F 6.83 0.86 10.66", "F 2.18 2.43 10.66", "F 5.90 5.61 10.64", "F -2.35 4.07 10.63", "F -3.37 8.80 10.62", "Si 1.61 3.84 10.25", "Si 6.24 2.25 10.25", "Si -2.95 5.47 10.24", "Si 10.78 0.67 10.23", "Si -3.92 10.21 10.23", "Si 5.33 7.01 10.23", "O 2.81 4.73 9.70", "O -1.77 6.41 9.70", "O 7.42 3.17 9.69", "O -2.72 11.12 9.69", "O 1.93 9.49 9.68", "O -0.87 1.54 9.68", "O 6.51 7.92 9.67", "O 4.17 6.87 9.12", "O 0.49 3.68 9.10", "O 5.12 2.08 9.10", "O 8.81 5.30 9.09", "O 9.68 0.52 9.07", "O -5.04 10.07 9.07", "Si 3.19 5.74 8.50", "Si 2.26 10.51 8.50", "Si 7.82 4.17 8.49", "Si 4.12 0.96 8.49", "Si -0.48 2.55 8.49", "Si 6.86 8.94 8.46", "Si -1.43 7.36 8.45", "O 7.39 0.06 7.88", "O 5.53 9.64 7.88", "O 1.89 6.44 7.87", "O 2.82 1.68 7.87", "O 6.51 4.87 7.86", "O -1.78 3.26 7.86", "O -2.77 8.03 7.85", "O 3.95 4.93 7.32", "O 0.26 1.74 7.31", "O 8.54 3.34 7.31", "O 4.84 0.14 7.30", "O -0.67 6.53 7.30", "O 2.99 9.71 7.29", "O 7.57 8.13 7.26", "Si 5.41 4.67 6.69", "Si -0.13 11.03 6.69", "Si 1.73 1.48 6.69", "Si 0.80 6.26 6.69", "Si 10.00 3.07 6.69", "Si 4.45 9.44 6.69", "Si -3.84 7.85 6.66", "O -4.66 11.13 6.09", "O 5.46 3.18 6.09", "O 4.52 7.95 6.09", "O 0.85 4.76 6.08", "O 10.05 1.58 6.08", "O -0.08 9.54 6.08", "O 9.10 6.35 6.07"]}, "run_times": ["r²SCAN+rVV10 relaxation of the starting surface in our DFT code, with other functionals' single points (133 atoms): 378 s on 16 vCPUs (AMD EPYC).", "r²SCAN+rVV10 relaxations of a gas in our DFT code, with other functionals' single points, 2 runs (2 to 5 atoms): 69 to 1,851 s each on 8 vCPUs (AMD EPYC).", "relaxations with the treatment undone, on the learned potential PET-MAD-S (1.6): 25 s on 16 vCPUs (AMD EPYC 9755).", "HSE06 single points in our DFT code, from r²SCAN+rVV10's states (133 atoms): 1,009 s on 32 vCPUs (AMD EPYC 9755).", "basin hopping on the learned potentials PET-MAD-XS and PET-MAD-S (1.6), 2 runs (135 atoms): 1,493 to 2,254 s each on 16 vCPUs (AMD EPYC).", "r²SCAN+rVV10 relaxations of a coverage's candidates in our DFT code, with other functionals' single points (135 atoms): 4,143 s on 16 vCPUs (Intel Xeon).", "r²SCAN+rVV10 relaxations of the surfaces that products leave behind, in our DFT code, with other functionals' single points (130 atoms): 758 s on 16 vCPUs (AMD EPYC).", "HSE06 single points in our DFT code, from r²SCAN+rVV10's states (135 atoms): 64 s on one H100."]}